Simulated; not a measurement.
{"formula": "Pd2Sn", "space_group": "P6_3/mmc", "property": "orbital make-up of the electronic states", "method": {"name": "r²SCAN, with Löwdin's projections of the states", "program": "our DFT code", "known_error": "In our tests on 61 crystals, our DFT code and VASP agreed within 0.05 eV on a centre and 1 point on a share nine times in ten, but another choice of orbitals often changes a share by 10 to 60% of itself, and typically moves a centre by 0.1 eV, or by 0.3 for an early metal's d and 0.7 for a metal's p."}, "notes": ["Our DFT code projects the states on free atoms' orbitals, made orthogonal by Löwdin's method, and our own script averages over energy, so counts and shares are approximate.", "A shell's centre is the mean energy of the middle 80% of its filled states, over all its element's atoms, and its marks are the means around their 10% and 90% points. Its count includes its share of the bonds, so a formally empty shell has one too.", "Energies are from the Fermi level, and states are counted down to −12 eV, or −17 for Sn 5s and Sn 5p. A shell may have gaps between its marks, so its centre is a mean and needn't be a level. Weight in a distant band can pull a mark far out, and the centre too.", "Densities of states are of both spins, and are converged to about 5%, except beside narrow peaks and in dips. Those at the Fermi level are averaged over about 0.1 eV, so beside a steep edge they take in its tail.", "The rest of the states lies in shells that aren't named, such as most elements' outer s, or in no orbital, as between the atoms. Most metals' empty p shells aren't projected on, so their neighbours' counts and shares take in part of that weight.", "These states are calculated without spin–orbit coupling, which would split Sn 5p."], "caution": "The crystal's structure or ground state is in some doubt; see the notes after the results.", "values": {"filled_shells": {"Pd 4d": {"electrons_per_atom": 9.4, "centre_eV": -3.17, "lower_mark_eV": -5.0, "upper_mark_eV": -1.5}, "Sn 5s": {"electrons_per_atom": 1.3, "centre_eV": -8.24, "lower_mark_eV": -9.8, "upper_mark_eV": -2.6}, "Sn 5p": {"electrons_per_atom": 2.6, "centre_eV": -3.94, "lower_mark_eV": -6.2, "upper_mark_eV": -0.7}}, "states_at_the_fermi_level_per_eV_per_atom": 0.42, "mean_states_per_eV_per_atom_in_ranges_from_the_fermi_level": {"−1.5 to 0 eV": 0.55, "−0.3 to 0 eV": 0.45, "0 to 0.3 eV": 0.36, "0 to 1.5 eV": 0.31}, "shares_at_the_fermi_level_percent": {"Pd 4d": 50, "Sn 5p": 36, "Sn 5s": 5, "the rest": 9}, "states_at_the_fermi_level_per_eV_per_atom_of_its_element": {"Pd 4d": 0.31, "Sn 5s": 0.068, "Sn 5p": 0.45}}, "structure": {"cell": {"a": 4.525, "c": 5.674}, "sites": [["Pd", "2a", 0, 0, 0], ["Pd", "2c", "1/3", "2/3", 0.25], ["Sn", "2d", "1/3", "2/3", 0.75]], "relaxed_in": "r²SCAN", "starting_structure": "a calculated one from the Alexandria database"}, "ground_state": {"method": "r²SCAN", "program": "our DFT code", "energy_above_hull_meV_per_atom": 29, "magnetic_order": "none"}, "notes_on_the_results": {"notes": ["Within 1.5 eV of the Fermi level the density of states, per eV and atom and averaged over about 0.1 eV, is highest (1.17) at −1.35 eV. Within 1.5 eV of the Fermi level it is lowest (0.26) at +0.70 eV.", "The remaining notes are on the crystal's structure and ground state.", "The crystal lies 29 meV per atom above another structure of this formula, one from the Materials Project in space group Pnma."]}, "run_times": {"this_property": ["Our DFT code, r²SCAN single point with density of states (6 atoms, 486 k-points, 3,468-point k-mesh for the density of states): 23 s on 4 vCPUs (AMD EPYC)."]}}